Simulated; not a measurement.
{"formula": "C15H12ClN3O4", "space_group": "Cc", "property": "orbital make-up of the electronic states", "method": {"name": "r²SCAN+rVV10, with Löwdin's projections of the states", "program": "our DFT code", "known_error": "In our tests on 61 crystals, our DFT code and VASP agreed within 0.05 eV on a centre and 1 point on a share nine times in ten, but another choice of orbitals often changes a share by 10 to 60% of itself, and typically moves a centre by 0.1 eV, or by 0.3 for an early metal's d and 0.7 for a metal's p."}, "notes": ["Our DFT code projects the states on free atoms' orbitals, made orthogonal by Löwdin's method, and our own script averages over energy, so counts and shares are approximate.", "A shell's centre is the mean energy of the middle 80% of its filled states, over all its element's atoms, and its marks are the means around their 10% and 90% points. Its count includes its share of the bonds, so a formally empty shell has one too.", "Energies are from the valence-band top, and states are counted down to −12 eV. A shell may have gaps between its marks, so its centre is a mean and needn't be a level. Weight in a distant band can pull a mark far out, and the centre too.", "The shares of the highest filled and the lowest empty state are means over any states that are degenerate with them. Those within 0.3 eV can differ, since a flatter band nearby can outweigh that state.", "The rest of the states lies in shells that aren't named, such as most elements' outer s, or in no orbital, as between the atoms.", "The remaining notes are on the crystal's structure and ground state.", "In a crystal of molecules, the gap in r²SCAN+rVV10 was typically 35 to 45% narrower than by G₀W₀ in our tests."], "caution": "Some of these results are doubtful; see the notes after them.", "values": {"filled_shells": {"C 2p": {"electrons_per_atom": 2.7, "centre_eV": -5.08, "lower_mark_eV": -9.5, "upper_mark_eV": -1.2}, "H 1s": {"electrons_per_atom": 0.7, "centre_eV": -6.0, "lower_mark_eV": -10.1, "upper_mark_eV": -2.7}, "O 2p": {"electrons_per_atom": 4.4, "centre_eV": -3.78, "lower_mark_eV": -8.3, "upper_mark_eV": -1.1}, "N 2p": {"electrons_per_atom": 2.9, "centre_eV": -5.94, "lower_mark_eV": -10.2, "upper_mark_eV": -1.0}, "Cl 3p": {"electrons_per_atom": 5.0, "centre_eV": -3.55, "lower_mark_eV": -7.0, "upper_mark_eV": -1.6}}, "shares_within_0.3_eV_of_the_valence_band_top_percent": {"C 2p": 62, "O 2p": 19, "N 2p": 14, "H 1s": 2, "Cl 3p": 1, "the rest": 1}, "shares_within_0.3_eV_of_the_conduction_band_bottom_percent": {"O 2p": 41, "C 2p": 28, "N 2p": 26, "Cl 3p": 2, "the rest": 3}, "shares_of_the_highest_filled_state_percent": {"C 2p": 60, "O 2p": 24, "N 2p": 11, "H 1s": 2, "Cl 3p": 1, "the rest": 1}, "shares_of_the_lowest_empty_state_percent": {"O 2p": 40, "C 2p": 30, "N 2p": 26, "Cl 3p": 1, "the rest": 3}}, "structure": {"cell": {"a": 11.045, "b": 13.447, "c": 9.272, "beta": 97.65}, "sites": [["C", "4a", 0, 0.0622, 0], ["C", "4a", 0.0739, 0.2451, 0.8943], ["C", "4a", 0.0911, 0.1547, 0.8251], ["C", "4a", 0.1102, 0.3334, 0.8342], ["C", "4a", 0.1461, 0.1537, 0.6973], ["C", "4a", 0.1619, 0.3331, 0.7048], ["C", "4a", 0.1788, 0.2417, 0.6377], ["C", "4a", 0.1967, 0.4222, 0.6265], ["C", "4a", 0.2812, 0.3313, 0.2006], ["C", "4a", 0.3194, 0.1491, 0.1694], ["C", "4a", 0.3264, 0.2479, 0.1228], ["C", "4a", 0.3592, 0.0694, 0.0921], ["C", "4a", 0.3767, 0.2639, -0.0057], ["C", "4a", 0.4077, 0.0867, 0.9648], ["C", "4a", 0.4152, 0.1844, 0.918], ["H", "4a", 0.0339, 0.2478, 0.9948], ["H", "4a", 0.0629, 0.0856, 0.0946], ["H", "4a", 0.0966, 0.4025, 0.8902], ["H", "4a", 0.1598, 0.0828, 0.6463], ["H", "4a", 0.2192, 0.2418, 0.5376], ["H", "4a", 0.218, 0.4874, 0.3142], ["H", "4a", 0.2595, 0.3204, 0.3108], ["H", "4a", 0.3539, -0.0055, 0.1333], ["H", "4a", 0.3837, 0.3387, 0.954], ["H", "4a", 0.4405, 0.0265, 0.9034], ["H", "4a", 0.4191, 0.3905, 0.4898], ["H", "4a", 0.4727, 0.5147, 0.5125], ["O", "4a", 0.0574, 0.0652, 0.871], ["O", "4a", 0.2005, 0.4193, 0.494], ["O", "4a", 0.4772, 0.2907, 0.7475], ["O", "4a", 0.4905, 0.1324, 0.7102], ["N", "4a", 0.2265, 0.4932, 0.2055], ["N", "4a", 0.2657, 0.4149, 0.1337], ["N", "4a", 0.4646, 0.2039, 0.7832], ["Cl", "4a", 0.2581, 0.1221, 0.3267]], "relaxed_in": "r²SCAN+rVV10", "starting_structure": "a measured one from the Crystallography Open Database"}, "ground_state": {"method": "r²SCAN+rVV10", "program": "our DFT code", "energy_above_hull_meV_per_atom": 389, "magnetic_order": "none"}, "notes_on_the_results": {"notes": ["What a shell has below the lowest energy that is counted, as in the 2s bands of N, O and F, is left out, so its count can be short. That limit may run through a band here, so the marks and centres of H 1s and N 2p may depend on it.", "The remaining notes are on the crystal's structure and ground state.", "Its volume ends 8% smaller than in the measured structure from which it began. The calculation leaves out thermal and zero-point expansion."]}, "run_times": {"this_property": ["Our DFT code, r²SCAN+rVV10 single point with density of states (70 atoms, 3×3×3 k-mesh, 294-point k-mesh for the density of states): 4.5 min on 16 vCPUs (Intel Xeon)."]}}